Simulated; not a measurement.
{"formula": "SrAgCu2F8", "space_group": "I-4", "property": "magnetic ground state among collinear orders", "method": {"name": "r²SCAN+U (U = 3 eV on Cu)", "program": "dft", "known_error": "It can choose the wrong order, or give one to a crystal that really has none, and on three antiferromagnets of divalent Cu in our tests, r²SCAN with a U made the strongest coupling 1.3 to 1.9 times the measured one. Its competing phases and elements may have used any of our builds. Put on one zero, their energies agreed within 0.13 meV per atom in nine of ten, but about one magnetic run in fifty ended in another state."}, "notes": ["The moments are spins alone, and a site's is that within a sphere whose radius is about 0.4 of its atom's shortest bond.", "A label such as Cu1 counts that element's sites, in the structure's order.", "Where Cu is beyond divalent, the gap and the moments can be false: r²SCAN with a U gave both to LaCuO₃, whose films are paramagnetic metals (Wang et al., arXiv:2504.07369, 2025)."], "caution": "Some of these results are doubtful; see the notes after them.", "values": {"magnetic_order": "ferrimagnetic", "kind_of_order_is_decided_in_this_method": false, "net_moment_μB_per_formula_unit": 1.0, "magnetisation_T": 0.072, "site_moments_μB": {"Ag": 0.59, "Cu1": -0.74, "Cu2": 0.79, "F1": 0.05, "F2": 0.03}, "list_of_orders": [{"order": "the ground state's order (spins opposed in none of the Ag–Cu2 pairs at 3.83 Å, all of the Cu1–Cu2 pairs at 3.83 Å and all of the Ag–Cu1 pairs at 3.89 Å)", "energy_meV_per_magnetic_atom": -0.9}, {"order": "spins opposed in half of the Ag–Cu2 pairs at 3.83 Å, half of the Cu1–Cu2 pairs at 3.83 Å and all of the Ag–Cu1 pairs at 3.89 Å", "energy_meV_per_magnetic_atom": -0.4}, {"order": "Ag opposed to Cu (spins opposed in all of the Ag–Cu2 pairs at 3.83 Å, none of the Cu1–Cu2 pairs at 3.83 Å and all of the Ag–Cu1 pairs at 3.89 Å)", "energy_meV_per_magnetic_atom": 0}]}, "structure": {"cell": {"a": 5.506, "c": 10.65}, "sites": [["Ag", "2a", 0, 0, 0], ["Sr", "2c", 0, 0.5, 0.25], ["Cu", "2b", 0, 0, 0.5], ["Cu", "2d", 0, 0.5, 0.75], ["F", "8g", 0.1346, 0.2036, 0.8], ["F", "8g", 0.1663, 0.7095, 0.4577]], "relaxed_in": "r²SCAN+U (U = 3 eV on Cu)", "starting_structure": "a calculated one from the Alexandria database"}, "ground_state": {"method": "r²SCAN+U", "program": "dft", "energy_above_hull_meV_per_atom": 115}, "notes_on_the_results": {"notes": ["By their coarse meshes of k-points, the list's energies can be several meV off.", "The magnetic order is undecided, since the lowest states are too close to rank with confidence. One of them has opposed spins and no net moment, and the values are for another. Spins are opposed in all of the Cu1–Cu2 pairs at 3.83 Å and in all of the Ag–Cu1 pairs at 3.89 Å. The pairs that F bridges at over 140° are Ag–F–Cu at 3.89 Å (142°), all opposed.", "This is the lowest state found from 13 collinear starts. The list's distances and energies, per Ag or Cu atom, are from rougher runs with fewer k-points, on the structure relaxed from parallel spins. With the full k-points, and relaxed only where that promised a gain, this state lies 0.9 meV per Ag or Cu atom below the state that parallel spins led to. Relaxing this order promised next to no gain, so its structure is the one to which the parallel start relaxed. Some spins of a parallel start turned over by themselves, so there is no relaxed parallel state to compare with. The list leaves out further states, from +7.6 up.", "The electrons with a U may settle in several states, and this is the lowest that a search found in this cell.", "The crystal has moments on Ag, which has no U, and in our tests on such compounds the gap in r²SCAN+U was typically a third of HSE06's."]}}